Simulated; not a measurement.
{"formula": "Ca5AgSn4", "space_group": "P4/mmm", "property": "Mössbauer parameters", "of": {"nucleus": "119Sn"}, "method": {"name": "r²SCAN", "program": "dft", "known_error": "In our tests its isomer shifts missed 27 measured ones by 0.12 mm/s on average, and its splittings were typically a quarter off, and too large for tin(II)."}, "notes": ["The parameters are for atoms at rest. Velocities are for the γ ray of 23.87 keV. The splitting has the sign of eQVzz, for the excited level's tabulated quadrupole moment Q of −132 mb (Stone, IAEA, INDC(NDS)-0833, 2021). A site's number counts its element's sites in the structure's order.", "The isomer shift is against CaSnO₃ or SnO₂, from the density at the nucleus by a straight line that is fitted to the measured shifts of 27 sites. How well it ranks similar crystals hasn't been tested.", "Spin–orbit coupling is left out, which can move the gradients at and beside Sn. In our tests it moved some heavy elements' by next to nothing, and Bi's in Bi₂Se₃ by over half."], "values": {"sites": {"Sn1": {"isomer_shift_mm_per_s": 2.23, "quadrupole_splitting_mm_per_s": 1.9, "Vzz_1e21_V_per_m2": -22.9, "asymmetry": 0, "Vzz_axis": "along c"}, "Sn2": {"isomer_shift_mm_per_s": 2.19, "quadrupole_splitting_mm_per_s": 1.8, "Vzz_1e21_V_per_m2": -21.7, "asymmetry": 0, "Vzz_axis": "along c"}}, "mean_isomer_shift_mm_per_s": 2.21}, "structure": {"cell": {"a": 3.557, "c": 21.55}, "sites": [["Ca", "1a", 0, 0, 0], ["Ca", "2g", 0, 0, 0.2075], ["Ca", "2g", 0, 0, 0.4103], ["Ag", "1d", 0.5, 0.5, 0.5], ["Sn", "2h", 0.5, 0.5, 0.1039], ["Sn", "2h", 0.5, 0.5, 0.3112]], "relaxed_in": "r²SCAN", "starting_structure": "a calculated one from the Alexandria database"}, "ground_state": {"method": "r²SCAN", "program": "dft", "energy_above_hull_meV_per_atom": 90, "magnetic_order": "none"}, "notes_on_the_results": {"notes": ["By Löwdin's projections, Sn1's valence shell holds 1.52 s and 3.03 p electrons, of which the p orbital along the axis of Vzz holds 1.22 electrons, and the two across it 0.90 each on average; Sn2's valence shell holds 1.51 s and 3.07 p electrons, of which the p orbital along the axis of Vzz holds 1.24 electrons, and the two across it 0.91 each on average. These counts move charge from anions to cations, so they compare only between sites with like neighbours, and to about 0.03 electron. In our tests such counts followed large changes of a gradient, but not always those of about 10%. In a few test crystals an s electron was worth about +3.6 mm/s of shift, and a p electron −0.4."]}, "run_times": {"this_property": ["r²SCAN single point with electric field gradients, 2 runs (10 atoms): 10 s (676 k-points) and 19 s (1,536 k-points) on 16 vCPUs (AMD EPYC).", "r²SCAN single point (10 atoms, 392 k-points): 35 s on 4 vCPUs (AMD EPYC).", "Together these used 10 vCPU-minutes."]}}